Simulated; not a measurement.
{"formula": "Ta4AlC3", "space_group": "P6_3/mmc", "property": "relaxed structure and ground state", "method": {"name": "revPBE+D3", "program": "dft", "in_general": "The crystal is relaxed with density functional theory in a plane-wave PAW code, using revPBE+D3, with spin. That is revPBE, a GGA functional, with the D3(BJ) correction for dispersion forces. DFT starts from a learned potential's guess (PET-MAD or PET-OMat) where that lies near the starting structure, and from the starting structure too where the guess goes far. A few collinear magnetic orders are tried wherever a moment survives, and the relaxation keeps the starting symmetry unless such an order lowers it. All this is at 0 K, for perfectly ordered crystals, without zero-point energy, spin–orbit coupling or a Hubbard U.", "caveats": ["Two forms have this group. This is β, with some Ta in trigonal prisms of C, and α is calculated apart."]}, "values": {"volume_Å3_per_atom": 12.42, "density_g_per_cm3": 13.15, "formation_energy_eV_per_atom": -0.569, "band_gap_eV": 0.0, "magnetic_order": "none"}, "structure": {"cell": {"a": 3.066, "c": 24.395}, "sites": [["Ta", "4f", "1/3", "2/3", 0.0548], ["Ta", "4f", "1/3", "2/3", 0.6601], ["Al", "2c", "1/3", "2/3", 0.25], ["C", "2a", 0, 0, 0], ["C", "4e", 0, 0, 0.1104]], "relaxed_in": "revPBE+D3", "starting_structure": "a calculated one from the Materials Project", "before_relaxation": {"space_group": "P6_3/mmc", "cell": {"a": 3.108, "c": 24.682}, "sites": [["Ta", "4f", "1/3", "2/3", 0.0546], ["Ta", "4f", "1/3", "2/3", 0.6592], ["Al", "2c", "1/3", "2/3", 0.25], ["C", "2a", 0, 0, 0], ["C", "4e", 0, 0, 0.1103]]}}, "notes_on_the_results": {"notes": ["Relaxed Ta₄AlC₃: space group P6_3/mmc, 16 atoms in the primitive cell, 12.42 Å³ per atom, 13.15 g/cm³", "Neighbours: Ta1 has 6 C (3 at 2.22 and 3 at 2.23 Å) and 12 Ta (6 at 3.07, 3 at 3.12 and 3 at 3.21 Å) [TaC₆ trigonal prism]. Ta2 has 3 C at 2.15 Å, 3 Al at 2.82 Å and 9 Ta (6 at 3.07 and 3 at 3.12 Å). Al has 6 Ta at 2.82 Å and 6 Al at 3.07 Å [anticuboctahedron]. C1 has 6 Ta at 2.22 Å. C2 has 6 Ta (3 at 2.15 and 3 at 2.23 Å).", "Formation energy: −0.569 eV per atom, from bcc Ta (space group Im-3m), fcc Al (space group Fm-3m) and graphite (space group P6_3/mmc).", "Magnetism: no moments. No lower state came from starting with parallel spins.", "Band gap (revPBE+D3): none, so it is a metal. Its electrons could fill whole bands, but these overlap the next by at least 1.66 eV. The density of states at the Fermi level, averaged over about 0.1 eV, is 0.25 per eV per atom."]}, "run_times": {"this_calculation": ["The learned potential PET-MAD, first guess at the structure, which DFT may not use (16 atoms): 8 s on 4 vCPUs (AMD EPYC).", "revPBE+D3 single point, 5 runs (16 atoms): from 5 s (288 k-points, light settings) to 19 s (288 k-points, spin-polarised, light settings) on 4 vCPUs (AMD EPYC), summing to 52 s.", "revPBE+D3 relaxation, 2 runs (16 atoms): 13 s (512 k-points, 6 steps) and 27 s (288 k-points, 7 steps) on 16 vCPUs.", "revPBE+D3 single point with band energies (16 atoms, 338 k-points, bands at 116 k-points): 7 s on 16 vCPUs (AMD EPYC).", "s-dftd3, D3 dispersion energies at several volumes (16 atoms): 1 s on 4 vCPUs (AMD EPYC).", "Together these used 17 vCPU-minutes."]}}